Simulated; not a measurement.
{"material": "amorphous SiO₂/largely crystalline HfO₂ with an oxide layer of 50% Tb and 50% Ti", "family": "dipole layers between amorphous silica and largely crystalline hafnia", "design": {"dopant": "Tb", "codopant": "Ti", "share": 50}, "added_cations_1e14_per_cm2": {"Tb": 3.63, "Ti": 3.63}, "method": "Learned potentials made this structure. NEP89 quenched the two films, and PET-MAD relaxed them, and then, with every mass set to 25 u, melted the middle of the stack at 5000 K, held it at 3200 K for 4.5 ps, cooled it to 1400 K in 9 ps and then to 100 K, and relaxed it. r²SCAN in our DFT code at 500 eV (PAW, Γ point, dipole correction) then relaxed it for up to 12 steps, towards 0.12 eV/Å. Atoms tagged 0 stayed where the potentials put them, and those tagged 2 moved as one body. The undoped stacks' and crystalline oxides' values were calculated beforehand in our DFT code, with the same PAW files. A threshold shift is the vacuum step of a blank, which is the same stack with a layer of HfO₂, less this stack's. The learned potential is poor for open 4f shells, so it melted Y in place of Tb, and only the DFT relaxation tells the two apart. There Tb is trivalent, with its 4f electrons held in the core, so their levels are left out of the gap.", "check_against_measurements": "This method missed its check: for six elements, differences between mean shifts were 0.32 V off, where 0.25 was allowed and predicting no change gives 0.44. That supports a large change's direction, and not its size. The other quantities are unchecked. No measured shift was compared for Tb. Measured with Ti alone, in other stacks: about +0.25 V for 1 nm of its oxide (Maeng et al., Applied Physics Letters 96, 082905, 2010).", "limits": "There is no silicon channel, gate metal or fixed charge, and the layer was put at the interface by hand. The potentials have no explicit long-range electrostatics. PET-MAD's energies favour large dipoles more than r²SCAN's do, so it probably exaggerates differences between layers. The slab's free faces can set its gap. The melt's height is fixed by an assumed volume for each oxide, which the added thickness mostly repeats.", "note": "This is one small glass. Its step scatters from glass to glass by 0.6 to 1.2 V, depending on the layer, so only the mean of many is a prediction. A state's shares are as our DFT code divides it among the atoms, and another division would give other shares.", "caution": "Some of these results are doubtful; see the notes after them.", "zero_of_the_shifts": "The blank only adds HfO₂ to HfO₂, which should shift nothing, yet its vacuum step lies 0.26 ± 0.05 V from that of the stack with no layer, for an unknown cause. So the zero of these shifts is unsure by about that much, and those from the blank were mostly more negative than the measured ones. This layer's mean shift is negative from the blank and positive from the stack with no layer, so the calculation doesn't show which way it moves a threshold.", "threshold_shift_of_all_cells_V": {"mean": -0.234, "standard_error": 0.068, "cells": 128, "mean_from_the_stack_with_no_layer": 0.031}, "r2SCAN": {"vacuum_step_hafnia_less_silica_eV": -0.918, "slab_gap_eV": 3.25, "highest_filled_state_shares": {"O": 0.94, "Si": 0.0, "Hf": 0.02, "Tb": 0.01, "Ti": 0.03}, "lowest_empty_state_shares": {"O": 0.18, "Si": 0.01, "Hf": 0.03, "Tb": 0.01, "Ti": 0.78}, "threshold_shift_V": -0.576, "largest_force_left_eV_per_angstrom": 0.28, "dopants": {"Tb": {"effective_coordination_number": 5.92, "oxygen_bond_angstrom": 2.29, "share_of_its_oxygens_on_Si": 0.32, "share_of_its_oxygens_on_Hf": 0.55}, "Ti": {"effective_coordination_number": 4.29, "oxygen_bond_angstrom": 1.878, "share_of_its_oxygens_on_Si": 0.32, "share_of_its_oxygens_on_Hf": 0.53}}, "Si_O_Si_bridges": 44, "oxygens_on_one_Si": 8, "O_O_bonds": 0}, "HSE06_on_that_structure": {"vacuum_step_hafnia_less_silica_eV": -1.002, "slab_gap_eV": 4.619}, "structure_from_the_learned_potentials": {"cell_angstrom": [10.5, 10.5, 29.0], "elements": "O Si Si O O Si Si O O Si O O Si O O O O O Si O O O O O O O O O Si O O Si O O O Si Si O O O Si O O O Si O O Si O O Si Si Si O Si O O O O Si O O Si Si Si O Si Si O O O O Hf Hf O Hf Hf O O O Hf Hf O O O O O O O O O O Hf O O O Hf Hf Hf O O O O O O Hf O Hf O O O O O O O O O Hf Hf Hf O O O Hf O O O Hf O O Hf Hf Hf O O Hf O O Hf O O Hf O Hf O O O O Tb Tb O O O Ti O O O Tb O Ti Ti Tb O Ti O O", "tags": "1000101111101001001100001010101011101111000010000101110001101010001001101211121122121222121222211212211122211212112222212111111212112122221111221111111111111111111111", "positions_angstrom": [[0.032, 0.192, 9.906], [2.773, 7.508, 6.135], [5.548, 6.995, 6.939], [3.584, 1.217, 7.88], [1.913, 2.186, 9.739], [3.217, 6.475, 8.645], [10.494, 4.992, 10.644], [3.109, 3.306, 12.712], [2.826, 0.109, 10.308], [5.87, 8.979, 13.335], [8.325, 2.493, 9.261], [2.497, 7.604, 7.734], [1.341, 0.885, 10.626], [8.548, 8.969, 5.977], [0.393, 4.509, 6.714], [0.378, 9.437, 14.671], [6.854, 7.806, 7.451], [10.115, 5.268, 9.077], [3.344, 1.415, 9.443], [6.346, 10.008, 12.136], [9.142, 8.653, 8.547], [6.147, 5.694, 6.178], [2.276, 0.732, 5.748], [8.913, 0.657, 7.514], [1.467, 4.418, 11.018], [10.33, 0.14, 5.37], [0.989, 1.134, 12.142], [8.212, 4.478, 7.421], [2.882, 2.844, 14.238], [4.796, 1.503, 5.598], [9.284, 4.055, 11.207], [2.027, 4.667, 6.667], [2.755, 6.72, 10.179], [8.928, 9.992, 12.406], [4.728, 2.145, 9.903], [0.05, 9.358, 8.968], [5.285, 3.661, 9.677], [4.991, 9.794, 14.425], [7.141, 8.308, 14.051], [2.053, 8.119, 12.26], [6.69, 4.342, 6.878], [7.545, 0.778, 5.254], [4.416, 7.71, 5.983], [2.776, 3.269, 6.258], [7.716, 0.185, 11.539], [5.593, 3.934, 8.02], [2.401, 5.958, 5.7], [9.656, 5.201, 7.529], [9.346, 6.672, 6.918], [7.93, 1.833, 11.818], [8.824, 0.057, 5.982], [2.969, 4.548, 11.655], [1.483, 7.41, 10.934], [0.867, 8.334, 9.833], [1.202, 10.078, 6.075], [2.55, 5.073, 8.156], [4.798, 6.534, 8.299], [0.168, 6.478, 11.384], [4.126, 4.522, 10.478], [6.364, 1.635, 6.011], [6.643, 3.881, 10.559], [6.475, 1.238, 7.593], [8.052, 3.081, 10.752], [3.366, 1.736, 6.364], [7.773, 1.135, 8.576], [0.888, 9.844, 7.666], [3.235, 7.371, 13.157], [8.456, 7.984, 7.243], [6.737, 3.186, 5.766], [3.136, 5.815, 12.671], [7.559, 0.139, 9.882], [1.851, 8.677, 5.482], [4.5, 3.25, 19.631], [4.603, 2.266, 23.32], [9.609, 1.402, 16.119], [8.068, 3.428, 19.582], [1.066, 8.561, 19.544], [2.852, 1.117, 23.744], [1.018, 9.96, 18.072], [7.897, 6.252, 16.827], [2.85, 10.183, 22.217], [6.355, 10.182, 22.215], [9.881, 4.652, 20.19], [4.603, 3.518, 21.739], [2.863, 9.909, 19.99], [6.355, 8.809, 23.685], [9.853, 8.808, 23.697], [8.114, 8.77, 21.734], [2.951, 0.113, 16.325], [2.851, 6.37, 23.746], [6.355, 9.869, 20.089], [4.603, 0.794, 21.93], [9.85, 4.928, 22.221], [8.102, 6.046, 21.926], [6.354, 1.117, 23.744], [4.383, 4.624, 18.094], [8.191, 8.609, 19.64], [4.602, 7.516, 23.317], [2.876, 6.008, 18.467], [1.095, 8.77, 21.734], [8.105, 3.52, 21.737], [1.156, 2.053, 17.763], [8.134, 9.885, 18.115], [9.256, 4.037, 17.996], [1.102, 0.797, 21.928], [2.849, 4.929, 22.224], [4.601, 6.044, 21.931], [9.836, 0.693, 18.259], [4.686, 9.945, 18.125], [6.354, 3.558, 23.692], [4.43, 1.981, 17.94], [8.105, 0.797, 21.925], [1.545, 7.405, 17.571], [4.518, 7.131, 18.077], [1.102, 3.519, 21.741], [2.848, 8.809, 23.685], [6.352, 6.368, 23.744], [8.105, 2.264, 23.319], [6.352, 4.93, 22.221], [6.176, 5.855, 18.05], [4.604, 8.769, 21.734], [10.18, 4.076, 15.733], [6.604, 7.417, 19.347], [8.435, 3.02, 16.48], [1.403, 4.628, 17.815], [9.902, 9.889, 20.08], [2.771, 7.417, 19.899], [8.104, 7.516, 23.317], [6.234, 2.14, 19.866], [9.848, 3.556, 23.695], [6.342, 0.729, 18.417], [2.82, 0.659, 18.336], [1.099, 7.517, 23.318], [2.788, 4.72, 20.094], [9.849, 6.364, 23.746], [9.853, 10.178, 22.219], [9.852, 1.113, 23.746], [1.1, 6.045, 21.93], [4.657, 8.54, 19.574], [2.731, 2.18, 19.798], [9.955, 2.042, 19.77], [0.955, 3.396, 19.597], [2.852, 3.559, 23.696], [1.102, 2.263, 23.323], [7.229, 3.848, 15.088], [6.792, 3.852, 17.695], [0.001, 7.104, 15.456], [8.358, 6.041, 13.805], [10.076, 6.018, 17.394], [5.139, 3.505, 16.212], [9.822, 7.465, 19.148], [6.197, 1.171, 16.357], [4.217, 2.003, 14.666], [1.142, 3.264, 16.281], [2.726, 7.62, 14.688], [6.407, 4.777, 20.006], [1.458, 2.161, 14.64], [10.31, 0.835, 13.859], [8.088, 1.833, 18.188], [1.338, 8.25, 15.715], [7.247, 5.725, 15.141], [9.241, 7.96, 13.644], [4.737, 7.887, 12.826], [4.596, 0.44, 15.684], [5.544, 5.702, 15.912], [2.834, 3.945, 15.489]]}, "structure_after_r2SCAN": {"cell_angstrom": [10.5, 10.5, 29.0], "elements": "O Si Si O O Si Si O O Si O O Si O O O O O Si O O O O O O O O O Si O O Si O O O Si Si O O O Si O O O Si O O Si O O Si Si Si O Si O O O O Si O O Si Si Si O Si Si O O O O Hf Hf O Hf Hf O O O Hf Hf O O O O O O O O O O Hf O O O Hf Hf Hf O O O O O O Hf O Hf O O O O O O O O O Hf Hf Hf O O O Hf O O O Hf O O Hf Hf Hf O O Hf O O Hf O O Hf O Hf O O O O Tb Tb O O O Ti O O O Tb O Ti Ti Tb O Ti O O", "tags": "1000101111101001001100001010101011101111000010000101110001101010001001101211121122121222121222211212211122211212112222212111111212112122221111221111111111111111111111", "positions_angstrom": [[-0.066, 0.232, 9.821], [2.773, 7.508, 6.135], [5.548, 6.995, 6.939], [3.584, 1.217, 7.88], [1.772, 2.311, 9.411], [3.217, 6.475, 8.645], [10.454, 4.983, 10.637], [3.183, 3.219, 12.358], [2.644, 0.352, 10.381], [5.911, 8.824, 13.151], [8.317, 2.485, 9.27], [2.497, 7.604, 7.734], [1.143, 1.149, 10.438], [8.548, 8.969, 5.977], [0.393, 4.509, 6.714], [0.507, 9.61, 14.268], [6.854, 7.806, 7.451], [10.115, 5.268, 9.077], [3.238, 1.533, 9.401], [6.343, 9.953, 12.049], [9.142, 8.653, 8.547], [6.147, 5.694, 6.178], [2.276, 0.732, 5.748], [8.913, 0.657, 7.514], [1.46, 4.491, 10.942], [10.33, 0.14, 5.37], [0.632, 1.705, 11.812], [8.212, 4.478, 7.421], [2.962, 2.708, 13.872], [4.796, 1.503, 5.598], [9.248, 4.056, 11.194], [2.027, 4.667, 6.667], [2.748, 6.747, 10.167], [8.933, 9.953, 12.23], [4.616, 2.231, 9.909], [0.05, 9.358, 8.968], [5.27, 3.696, 9.656], [5.341, 9.582, 14.459], [7.172, 7.876, 13.551], [1.964, 8.051, 12.267], [6.69, 4.342, 6.878], [7.545, 0.778, 5.254], [4.416, 7.71, 5.983], [2.776, 3.269, 6.258], [7.688, 0.158, 11.461], [5.593, 3.934, 8.02], [2.401, 5.958, 5.7], [9.656, 5.201, 7.529], [9.346, 6.672, 6.918], [7.886, 1.797, 11.797], [8.824, 0.057, 5.982], [2.982, 4.586, 11.526], [1.466, 7.392, 10.898], [0.883, 8.401, 9.871], [1.202, 10.078, 6.075], [2.55, 5.073, 8.156], [4.798, 6.534, 8.299], [0.112, 6.508, 11.328], [4.144, 4.662, 10.356], [6.364, 1.635, 6.011], [6.616, 3.861, 10.564], [6.475, 1.238, 7.593], [8.028, 3.07, 10.759], [3.366, 1.736, 6.364], [7.773, 1.135, 8.576], [0.888, 9.844, 7.666], [3.234, 7.352, 13.086], [8.456, 7.984, 7.243], [6.737, 3.186, 5.766], [3.146, 5.788, 12.619], [7.509, 0.119, 9.827], [1.851, 8.677, 5.482], [4.535, 3.522, 19.051], [4.645, 2.594, 22.719], [9.485, 1.486, 15.65], [8.094, 3.736, 18.989], [1.115, 8.825, 18.998], [2.894, 1.446, 23.143], [1.016, 10.17, 17.46], [7.938, 6.533, 16.27], [2.892, 10.512, 21.616], [6.397, 10.51, 21.614], [9.937, 5.015, 19.54], [4.644, 3.847, 21.137], [2.939, 10.216, 19.338], [6.397, 9.137, 23.084], [9.895, 9.136, 23.095], [8.156, 9.099, 21.132], [3.002, 0.209, 15.846], [2.892, 6.698, 23.144], [6.378, 10.168, 19.519], [4.645, 1.122, 21.328], [9.892, 5.256, 21.62], [8.144, 6.375, 21.324], [6.396, 1.445, 23.142], [4.416, 4.855, 17.502], [8.2, 8.891, 19.076], [4.644, 7.845, 22.716], [2.935, 6.267, 17.932], [1.136, 9.099, 21.132], [8.147, 3.849, 21.135], [1.147, 2.273, 17.21], [8.162, 10.156, 17.558], [9.333, 4.228, 17.368], [1.144, 1.126, 21.327], [2.891, 5.258, 21.622], [4.643, 6.372, 21.329], [9.845, 0.945, 17.736], [4.906, 10.145, 17.409], [6.396, 3.887, 23.09], [4.478, 2.168, 17.41], [8.147, 1.126, 21.324], [1.53, 7.641, 17.22], [4.53, 7.393, 17.483], [1.143, 3.847, 21.14], [2.89, 9.138, 23.084], [6.394, 6.697, 23.143], [8.147, 2.592, 22.718], [6.394, 5.259, 21.619], [6.187, 6.123, 17.413], [4.646, 9.097, 21.132], [10.228, 4.053, 15.048], [6.624, 7.722, 18.714], [8.417, 3.212, 15.884], [1.461, 4.883, 17.215], [9.94, 10.193, 19.498], [2.871, 7.715, 19.365], [8.146, 7.845, 22.715], [6.277, 2.461, 19.33], [9.89, 3.884, 23.094], [6.429, 1.028, 17.903], [2.781, 0.964, 17.748], [1.141, 7.846, 22.717], [2.834, 5.014, 19.518], [9.891, 6.693, 23.144], [9.895, 10.507, 21.618], [9.894, 1.442, 23.145], [1.142, 6.373, 21.328], [4.722, 8.816, 18.953], [2.74, 2.492, 19.207], [10.001, 2.344, 19.243], [0.969, 3.67, 19.019], [2.894, 3.887, 23.095], [1.144, 2.592, 22.722], [7.232, 4.067, 14.511], [6.855, 4.113, 17.139], [0.14, 7.333, 15.126], [8.823, 5.974, 13.547], [10.063, 6.264, 17.025], [5.224, 3.681, 15.607], [9.83, 7.763, 18.669], [6.341, 1.48, 15.855], [4.312, 1.91, 14.257], [1.212, 3.508, 15.759], [2.854, 7.699, 14.616], [6.442, 5.096, 19.405], [1.544, 2.101, 14.335], [10.2, 0.985, 13.594], [8.139, 2.109, 17.7], [1.425, 8.548, 15.44], [7.345, 6.046, 14.552], [9.578, 7.906, 13.214], [4.658, 7.925, 12.598], [4.765, 0.434, 15.45], [5.61, 5.917, 15.373], [2.941, 3.965, 14.966]]}, "notes_on_the_results": {"known_limit": "Where our DFT code holds a lanthanide's 4f shell in the core, it uses pslibrary's PAW files with an added f projector. That projector was set by agreement with VASP, so a repeat in VASP isn't wholly independent. "}, "run_times": ["melt and quench of 2 cells with the learned potential PET-MAD, 64 runs (166 atoms): 2,041 to 7,983 s each on 4 vCPUs (AMD EPYC, Intel Xeon).", "r²SCAN relaxation in our DFT code, 128 runs (166 atoms): 125 to 1,268 s each on 16 vCPUs (AMD EPYC, Intel Xeon).", "HSE06 single point in our DFT code, 4 runs (166 atoms): 578 to 921 s each on 16 vCPUs (AMD EPYC, Intel Xeon)."]}